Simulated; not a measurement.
{"formula": "Mn6ZnP4", "space_group": "P-6m2", "property": "altermagnetism and spin splitting", "method": {"name": "r²SCAN", "program": "dft", "known_error": "Its classing of a given order agreed with a second analysis for all 137 antiferromagnets in our tests, so it is as sure as the calculated order and structure."}, "notes": ["The remaining notes are on the crystal's structure and ground state.", "r²SCAN can give a metal moments that are too large, or that the real one lacks, and can choose the wrong order.", "r²SCAN's large moments on Mn made several metals' volumes over 5% too large in our tests."], "caution": "The crystal's structure or ground state is in some doubt; see the notes after the results.", "structure": {"cell": {"a": 7.073, "c": 3.405}, "sites": [["Mn", "3j", 0.5395, 0.4605, 0], ["Mn", "3k", 0.1971, 0.8029, 0.5], ["Zn", "1a", 0, 0, 0], ["P", "1c", "1/3", "2/3", 0], ["P", "3k", 0.8223, 0.1777, 0.5]], "relaxed_in": "r²SCAN", "starting_structure": "a calculated one from the Alexandria database"}, "values": {"is_altermagnet": false, "largest_spin_moment_within_a_sphere_μB": 3.18}, "ground_state": {"method": "r²SCAN", "program": "dft", "energy_above_hull_meV_per_atom": 63, "magnetic_order": "antiferromagnetic"}, "notes_on_the_results": {"notes": ["In the calculated order, spins are parallel out to 2.70 Å, and opposed in 2/3 of the Mn1–Mn2 pairs at 2.80 Å and in 2/3 of the Mn2–Mn2 pairs at 2.89 Å. An element's sites are numbered as they come in the structure. The real crystal's pattern can be another.", "It isn't an altermagnet, since a translation takes one spin's atoms to the other's, which makes the two spins' bands the same at every k-point. None of the orders that were searched is one.", "The remaining notes are on the crystal's structure and ground state.", "A non-collinear magnetic order, of which none was calculated, is likely to be lower.", "In its magnetic order, a distortion strains the crystal by up to 0.3% and shifts atoms by up to 0.05 Å, which is averaged out in the structure that is given."]}}